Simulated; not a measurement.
{"material": "amorphous SiO₂/largely crystalline HfO₂ with an oxide layer of Mg, at 10.9×10¹⁴ cations/cm²", "family": "thinner and thicker dipole layers between amorphous silica and largely crystalline hafnia", "design": {"dopant": "Mg", "codopant": null, "share": 50, "cations": 12}, "added_cations_1e14_per_cm2": {"Mg": 10.88}, "method": "Learned potentials made this structure. NEP89 quenched the two films, and PET-MAD relaxed them, and then, with every mass set to 25 u, melted the middle of the stack at 5000 K, held it at 3200 K for 4.5 ps, cooled it to 1400 K in 9 ps and then to 100 K, and relaxed it. r²SCAN at 500 eV (PAW, Γ point, dipole correction) then relaxed it for up to 12 steps, towards 0.12 eV/Å. Atoms tagged 0 stayed where the potentials put them, and those tagged 2 moved as one body. The undoped stacks' and crystalline oxides' values were calculated beforehand in the DFT code, with the same PAW files. A threshold shift is the vacuum step of a blank, which is the same stack with a layer of HfO₂, less this stack's. The blank's layer has as many cations as this one. What HSE06 adds to the blank is taken from a blank with eight. No cell was tested for whether bonds still join the silica to the hafnia.", "check_against_measurements": "At this dose the method failed its check. With La, Al and Y, mean shifts from the blank were 0.37 V off, where predicting no shift gives 0.29, though the three came out in the measured order. From the stack with no layer, which wasn't the check's zero, they were 0.20 V off. The measured values were interpolated or scaled from other doses, and the other elements and quantities are unchecked at this one. Measured with Mg alone, in other stacks: −0.2 V (Ritzenthaler et al., ICICDT 2015) and −0.5 V (Sato et al., VLSI Symposium 2008), both at unknown doses.", "limits": "There is no silicon channel, gate metal or fixed charge, and the layer was put at the interface by hand. The potentials have no explicit long-range electrostatics. PET-MAD's energies favour large dipoles more than r²SCAN's do, so it probably exaggerates differences between layers. The slab's free faces can set its gap. The melt's height is fixed by an assumed volume for each oxide, which the added thickness mostly repeats.", "note": "This is one small glass. Its step scatters from glass to glass by 0.6 to 1.2 V, depending on the layer, so only the mean of many is a prediction. A state's shares are as the DFT code divides it among the atoms, and another division would give other shares.", "zero_of_the_shifts": "The blank only adds HfO₂ to HfO₂, which should shift nothing, yet its vacuum step lies 0.41 ± 0.05 V from that of the stack with no layer, for an unknown cause. So the zero of these shifts is unsure by about that much, and those from the blank were mostly more negative than the measured ones.", "threshold_shift_of_all_cells_V": {"mean": -0.498, "standard_error": 0.091, "cells": 128, "mean_from_the_stack_with_no_layer": -0.088}, "r2SCAN": {"vacuum_step_hafnia_less_silica_eV": -0.145, "slab_gap_eV": 3.689, "highest_filled_state_shares": {"O": 0.95, "Si": 0.0, "Hf": 0.05, "Mg": 0.0}, "lowest_empty_state_shares": {"O": 0.64, "Si": 0.15, "Hf": 0.05, "Mg": 0.17}, "threshold_shift_V": -1.786, "largest_force_left_eV_per_angstrom": 0.098, "dopants": {"Mg": {"effective_coordination_number": 4.45, "oxygen_bond_angstrom": 2.04, "share_of_its_oxygens_on_Si": 0.55, "share_of_its_oxygens_on_Hf": 0.55}}, "Si_O_Si_bridges": 41, "oxygens_on_one_Si": 15, "O_O_bonds": 0}, "structure_from_the_learned_potentials": {"cell_angstrom": [10.5, 10.5, 29.0], "elements": "O O O Si O Si O Si O O O Si Si O Si O Si O O Si O O O Si Si O O O Si Si O Si O Si O Si O Si O Si O O Si O Si O O O O Si O O O O O O O O O O Si O Si O Si O O O O O Si O O O O O Hf O Hf Hf Hf Hf O O O O Hf O O Hf O O Hf O O Hf O O Hf O O O Hf O O O O Hf O Hf Hf O O O Hf O Hf O Hf O Hf O O Hf O O O O O O O O O O Hf Hf O Hf O Hf O O Hf O Mg O O Mg O Mg Mg Mg Mg Mg Mg O O O O Mg O O O Mg O O Mg Mg", "tags": "000101100101110000010110110111000110101010011011010010101100001101010001111121112211212122222212221121112121221222111212111222212112112122122112111111111111111111111111", "positions_angstrom": [[5.747, 2.725, 7.752], [1.735, 3.892, 5.783], [0.318, 4.396, 7.93], [6.517, 2.783, 9.208], [6.294, 5.914, 7.612], [4.805, 0.337, 13.528], [1.044, 3.653, 10.241], [0.259, 4.372, 6.302], [9.318, 0.576, 5.522], [8.741, 6.306, 12.855], [5.131, 6.697, 5.516], [10.242, 9.964, 11.145], [0.546, 5.013, 9.44], [1.515, 4.241, 15.193], [8.843, 1.992, 6.182], [10.344, 5.91, 5.899], [7.461, 5.685, 8.714], [9.013, 8.357, 6.162], [1.593, 8.544, 7.886], [6.056, 7.485, 10.784], [6.5, 4.325, 5.561], [5.619, 8.835, 9.869], [0.813, 10.173, 12.404], [5.953, 2.95, 6.163], [1.55, 7.981, 9.409], [4.88, 6.559, 11.349], [3.918, 0.04, 8.748], [9.978, 5.642, 10.55], [10.105, 5.812, 12.194], [4.192, 8.958, 9.073], [9.634, 3.344, 5.692], [9.035, 6.769, 6.364], [1.346, 0.962, 8.554], [1.231, 3.474, 11.86], [4.208, 5.752, 13.916], [6.416, 5.857, 5.983], [0.395, 8.687, 10.299], [2.049, 9.017, 6.403], [7.054, 1.416, 9.79], [10.226, 0.905, 8.585], [7.145, 6.592, 9.999], [4.352, 7.884, 7.855], [3.193, 3.701, 6.511], [1.52, 6.338, 9.315], [4.888, 4.329, 14.305], [0.735, 9.336, 5.546], [2.992, 8.428, 10.032], [4.126, 3.66, 15.558], [9.304, 1.963, 7.751], [5.987, 2.53, 11.967], [8.743, 6.346, 7.936], [9.842, 10.011, 7.858], [10.468, 4.247, 12.667], [4.4, 3.028, 5.598], [6.598, 8.296, 12.051], [3.531, 5.275, 6.992], [5.496, 3.265, 10.517], [2.52, 4.374, 12.167], [7.236, 1.981, 5.847], [2.794, 10.474, 6.51], [9.833, 9.723, 6.258], [7.792, 6.409, 5.408], [1.709, 0.738, 13.588], [7.396, 2.813, 12.589], [3.943, 6.858, 6.618], [9.975, 0.754, 10.178], [7.516, 4.09, 9.031], [0.837, 6.7, 12.868], [2.828, 7.73, 5.805], [3.059, 2.506, 7.634], [2.815, 0.906, 7.863], [4.918, 3.455, 12.902], [8.851, 0.403, 19.473], [3.659, 0.978, 16.357], [9.119, 8.118, 19.998], [7.28, 9.821, 16.127], [0.416, 5.574, 23.162], [2.471, 8.659, 17.444], [5.588, 0.46, 16.657], [10.422, 1.475, 18.707], [2.167, 8.238, 22.057], [7.415, 5.574, 23.162], [10.457, 10.422, 17.157], [5.752, 1.12, 14.638], [7.417, 6.827, 21.578], [7.62, 7.717, 18.058], [9.166, 8.238, 22.06], [6.511, 0.332, 18.591], [7.414, 4.103, 21.774], [5.663, 2.987, 22.064], [0.415, 9.353, 21.774], [9.164, 4.426, 23.589], [7.417, 0.322, 23.168], [7.414, 1.576, 21.586], [8.79, 9.563, 11.698], [0.416, 0.321, 23.168], [5.67, 9.675, 23.589], [2.166, 4.424, 23.591], [2.333, 2.925, 16.436], [2.022, 2.983, 20.033], [7.418, 9.355, 21.77], [5.008, 9.023, 17.188], [9.105, 10.42, 15.659], [3.829, 0.131, 19.174], [5.66, 1.619, 23.54], [6.862, 7.223, 14.64], [2.164, 6.867, 23.529], [9.255, 4.221, 17.464], [5.665, 6.869, 23.531], [3.914, 5.574, 23.16], [7.52, 9.269, 19.432], [3.912, 4.101, 21.771], [9.164, 9.673, 23.592], [9.167, 1.617, 23.54], [1.998, 10.284, 16.569], [9.098, 4.489, 15.542], [5.503, 4.169, 17.22], [2.163, 1.614, 23.542], [6.379, 7.768, 16.527], [5.663, 4.428, 23.586], [3.673, 2.048, 19.457], [5.706, 8.427, 19.92], [9.331, 2.999, 19.851], [2.163, 2.984, 22.066], [0.415, 6.826, 21.576], [3.916, 6.827, 21.576], [2.168, 9.672, 23.587], [5.398, 6.123, 17.023], [9.168, 6.867, 23.534], [1.865, 1.344, 18.004], [2.151, 8.102, 19.954], [0.415, 1.574, 21.584], [8.891, 2.168, 17.525], [9.484, 8.927, 14.459], [9.164, 2.986, 22.065], [3.793, 8.739, 19.015], [3.912, 1.575, 21.584], [5.668, 8.238, 22.057], [0.627, 3.459, 17.748], [3.918, 0.321, 23.167], [3.92, 9.354, 21.773], [6.342, 2.312, 17.107], [7.427, 2.074, 19.104], [0.416, 4.101, 21.774], [0.385, 7.37, 19.604], [9.019, 1.608, 14.706], [6.399, 4.298, 14.944], [8.069, 6.29, 19.507], [9.941, 5.676, 18.874], [5.227, 7.477, 13.376], [0.529, 4.23, 19.741], [4.263, 4.75, 11.448], [8.165, 8.216, 13.176], [7.019, 10.316, 10.954], [2.165, 5.431, 13.802], [7.367, 4.46, 18.318], [5.587, 0.899, 12.094], [1.327, 1.601, 15.067], [3.308, 0.932, 13.293], [7.283, 2.44, 14.516], [5.604, 2.748, 19.85], [1.138, 2.071, 12.623], [4.776, 9.29, 13.837], [7.88, 5.533, 14.429], [1.755, 9.791, 14.588], [3.747, 3.506, 17.975], [0.678, 8.537, 13.59], [10.395, 3.122, 14.502]]}, "structure_after_r2SCAN": {"cell_angstrom": [10.5, 10.5, 29.0], "elements": "O O O Si O Si O Si O O O Si Si O Si O Si O O Si O O O Si Si O O O Si Si O Si O Si O Si O Si O Si O O Si O Si O O O O Si O O O O O O O O O O Si O Si O Si O O O O O Si O O O O O Hf O Hf Hf Hf Hf O O O O Hf O O Hf O O Hf O O Hf O O Hf O O O Hf O O O O Hf O Hf Hf O O O Hf O Hf O Hf O Hf O O Hf O O O O O O O O O O Hf Hf O Hf O Hf O O Hf O Mg O O Mg O Mg Mg Mg Mg Mg Mg O O O O Mg O O O Mg O O Mg Mg", "tags": "000101100101110000010110110111000110101010011011010010101100001101010001111121112211212122222212221121112121221222111212111222212112112122122112111111111111111111111111", "positions_angstrom": [[5.747, 2.725, 7.752], [1.735, 3.892, 5.783], [0.318, 4.396, 7.93], [6.522, 2.785, 9.209], [6.294, 5.914, 7.612], [4.713, 0.372, 13.356], [1.017, 3.624, 10.159], [0.259, 4.372, 6.302], [9.318, 0.576, 5.522], [8.605, 6.222, 12.698], [5.131, 6.697, 5.516], [10.158, 9.915, 11.076], [0.543, 5.01, 9.414], [1.178, 4.08, 15.018], [8.843, 1.992, 6.182], [10.344, 5.91, 5.899], [7.461, 5.685, 8.714], [9.013, 8.357, 6.162], [1.593, 8.544, 7.886], [6.027, 7.487, 10.737], [6.5, 4.325, 5.561], [5.61, 8.84, 9.821], [0.72, 10.111, 12.318], [5.953, 2.95, 6.163], [1.541, 7.966, 9.402], [4.836, 6.549, 11.265], [3.918, 0.04, 8.748], [9.92, 5.636, 10.438], [9.991, 5.75, 12.087], [4.173, 8.96, 9.065], [9.634, 3.344, 5.692], [9.035, 6.769, 6.364], [1.346, 0.962, 8.554], [1.136, 3.425, 11.779], [3.984, 5.767, 13.848], [6.416, 5.857, 5.983], [0.344, 8.652, 10.236], [2.049, 9.017, 6.403], [7.082, 1.415, 9.746], [10.226, 0.905, 8.585], [7.139, 6.604, 9.983], [4.352, 7.884, 7.855], [3.193, 3.701, 6.511], [1.538, 6.324, 9.312], [4.632, 4.328, 14.241], [0.735, 9.336, 5.546], [2.974, 8.433, 10.03], [3.797, 3.589, 15.386], [9.304, 1.963, 7.751], [5.928, 2.642, 11.988], [8.743, 6.346, 7.936], [9.842, 10.011, 7.858], [10.32, 4.172, 12.502], [4.4, 3.028, 5.598], [6.518, 8.314, 12.002], [3.531, 5.275, 6.992], [5.5, 3.296, 10.485], [2.389, 4.36, 12.12], [7.236, 1.981, 5.847], [2.794, 10.474, 6.51], [9.833, 9.723, 6.258], [7.792, 6.409, 5.408], [1.629, 0.627, 13.437], [7.259, 3.099, 12.706], [3.943, 6.858, 6.618], [9.945, 0.751, 10.161], [7.516, 4.09, 9.031], [0.706, 6.624, 12.778], [2.828, 7.73, 5.805], [3.059, 2.506, 7.634], [2.815, 0.906, 7.863], [4.75, 3.501, 12.811], [8.588, 0.136, 19.136], [3.49, 0.833, 16.172], [8.846, 7.852, 19.643], [7.091, 9.618, 15.888], [0.132, 5.261, 22.789], [2.231, 8.285, 17.056], [5.399, 0.251, 16.376], [10.228, 1.23, 18.518], [1.883, 7.926, 21.684], [7.131, 5.262, 22.789], [10.336, 10.187, 16.973], [5.611, 1.15, 14.481], [7.132, 6.514, 21.205], [7.394, 7.484, 17.717], [8.881, 7.925, 21.687], [6.19, 0.108, 18.329], [7.13, 3.79, 21.401], [5.378, 2.674, 21.691], [0.13, 9.04, 21.401], [8.88, 4.114, 23.216], [7.133, 0.01, 22.795], [7.129, 1.264, 21.213], [8.71, 9.503, 11.601], [0.131, 0.009, 22.795], [5.386, 9.362, 23.216], [1.881, 4.112, 23.218], [2.054, 2.763, 16.232], [1.697, 2.64, 19.683], [7.134, 9.043, 21.398], [4.746, 8.817, 16.82], [8.921, 10.286, 15.534], [3.439, -0.268, 18.806], [5.376, 1.306, 23.167], [6.659, 6.999, 14.42], [1.879, 6.554, 23.156], [8.982, 3.934, 17.169], [5.381, 6.557, 23.158], [3.63, 5.262, 22.787], [7.256, 9.017, 19.103], [3.628, 3.789, 21.398], [8.879, 9.361, 23.219], [8.883, 1.304, 23.167], [1.88, 10.047, 16.391], [8.714, 4.079, 15.227], [5.214, 3.976, 17.11], [1.878, 1.302, 23.169], [6.088, 7.495, 16.283], [5.378, 4.116, 23.213], [3.369, 1.689, 19.095], [5.45, 8.125, 19.55], [9.062, 2.756, 19.516], [1.879, 2.672, 21.694], [0.131, 6.513, 21.203], [3.631, 6.514, 21.203], [1.884, 9.36, 23.214], [5.056, 5.954, 16.999], [8.884, 6.555, 23.161], [1.66, 1.152, 17.736], [1.865, 7.771, 19.581], [0.131, 1.262, 21.212], [8.664, 1.867, 17.228], [9.405, 8.794, 14.364], [8.879, 2.674, 21.692], [3.528, 8.339, 18.647], [3.628, 1.263, 21.211], [5.384, 7.926, 21.684], [0.351, 3.207, 17.496], [3.633, 0.009, 22.794], [3.636, 9.042, 21.4], [6.149, 2.15, 16.834], [7.17, 1.809, 18.806], [0.131, 3.789, 21.401], [0.09, 7.107, 19.206], [8.831, 1.37, 14.444], [6.084, 4.272, 14.969], [7.784, 6.024, 19.142], [9.681, 5.425, 18.504], [5.048, 7.47, 13.228], [0.288, 4.02, 19.407], [4.113, 4.771, 11.367], [8.049, 8.096, 13.143], [6.972, 10.315, 10.917], [1.96, 5.354, 13.787], [7.144, 4.264, 18.058], [5.581, 0.994, 11.996], [1.133, 1.404, 14.879], [3.206, 0.917, 13.068], [7.194, 2.458, 14.657], [5.317, 2.5, 19.471], [1.018, 2.009, 12.498], [4.707, 9.323, 13.668], [7.601, 5.233, 14.053], [1.799, 9.656, 14.387], [3.431, 3.291, 17.769], [0.589, 8.449, 13.506], [10.169, 2.883, 14.21]]}, "run_times": ["melt and quench of 2 cells with the learned potential PET-MAD, 64 runs (168 atoms): 2,048 to 5,435 s each on 4 vCPUs (AMD EPYC, Intel Xeon).", "r²SCAN relaxation, 128 runs (168 atoms): 111 to 1,016 s each on 16 vCPUs (AMD EPYC, Intel Xeon).", "HSE06 single point, 4 runs (168 atoms): 385 to 671 s each on 16 vCPUs (AMD EPYC, Intel Xeon)."]}